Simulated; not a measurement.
{"formula": "Hf2NbC2", "space_group": "C2/c", "property": "relaxed structure and formation energy", "method": {"name": "r²SCAN", "program": "dft", "known_error": "On alloys and other crystals with few anions or none in our tests, it missed measured formation enthalpies by 0.05 eV per atom and volumes by 1.5% on average. Its competing phases and elements may have used any of our builds. Put on one zero, their energies agreed within 0.13 meV per atom in nine of ten, but about one magnetic run in fifty ended in another state."}, "notes": ["A learned potential took the relaxation's first steps, and DFT finished it. No distortion of lower symmetry was looked for, except any that an order of spins or orbitals brings, so the crystal may be unstable against one.", "The values with spin–orbit coupling rest on a further run, with no atom moved. All the others leave it out.", "The hull is built from a list of measured and predicted phases of these elements, in the same method. Most of those were relaxed by a learned potential and then loosely by DFT, which in a few left the potential's cell as it was.", "In our tests the cohesive energies of 22 transition metals missed by 0.4 eV per atom on average, and a compound carries its elements' errors in proportion.", "The states at the Fermi level are averaged over about 0.1 eV.", "A label such as Hf1 counts that element's sites, in the structure's order.", "The formation energy is relative to hcp Hf, bcc Nb and graphite.", "Our list of phases has no other structure of this formula, so none was compared."], "values": {"formation_energy_eV_per_atom": -0.801, "energy_above_hull_meV_per_atom": 79, "cohesive_energy_eV_per_atom": 7.68, "band_gap_eV": 0.0, "states_at_fermi_level_per_eV_per_atom": 0.36, "unenhanced_sommerfeld_coefficient_mJ_per_K2_per_mol_of_atoms": 0.84, "density_g_per_cm3": 10.94, "volume_Å3_per_atom": 14.38, "magnetic_order": "none", "formation_energy_with_spin_orbit_eV_per_atom": -0.803, "band_gap_with_spin_orbit_eV": 0.0, "states_at_fermi_level_with_spin_orbit_per_eV_per_atom": 0.36, "dimensions_of_bonding": 3, "is_polar": false, "nearest_neighbours_Å": {"Nb–C": 2.15, "Hf–C": 2.26}, "neighbours": {"Hf1": "4 C (2 at 2.26 and 2 at 2.27 Å), 5 Nb (2 at 3.08, 2 at 3.26 and 1 at 3.58 Å) and 7 Hf at 3.14 to 3.28 Å", "Hf2": "4 C (2 at 2.30 and 2 at 2.31 Å), 5 Nb (1 at 3.08, 2 at 3.33 and 2 at 3.35 Å) and 7 Hf at 3.16 to 3.28 Å", "Nb": "4 C (2 at 2.15 and 2 at 2.23 Å), 2 Nb at 3.02 Å and 10 Hf at 3.08 to 3.58 Å", "C": "2 Nb at 2.15 and 2.23 Å and 4 Hf at 2.26 to 2.31 Å"}, "lowest_mixture_of_other_formulas": [{"formula": "Hf6C5", "space_group": "C2/m", "share_of_atoms": 0.733, "formation_energy_eV_per_atom": -1.04, "structure_is_from": "Alexandria"}, {"formula": "Nb2C", "space_group": "Pnma", "share_of_atoms": 0.2, "formation_energy_eV_per_atom": -0.591, "structure_is_from": "the Materials Project"}, {"formula": "Nb", "share_of_atoms": 0.067}], "energy_above_that_mixture_meV_per_atom": 79}, "structure": {"cell": {"a": 5.554, "b": 9.823, "c": 5.548, "beta": 108.13}, "sites": [["Hf", "4e", 0, 0.0747, 0.25], ["Hf", "4e", 0, 0.7525, 0.25], ["Nb", "4e", 0, 0.4387, 0.25], ["C", "8f", 0.2449, 0.4162, 0.0005]], "relaxed_in": "r²SCAN", "before_relaxation": {"source": "a calculated one from the Alexandria database", "space_group": "C2/c", "cell": {"a": 5.581, "b": 9.831, "c": 5.575, "beta": 108.25}, "sites": [["Hf", "4e", 0, 0.0746, 0.25], ["Hf", "4e", 0, 0.7522, 0.25], ["Nb", "4e", 0, 0.4384, 0.25], ["C", "8f", 0.2462, 0.4159, 0.0012]]}}, "notes_on_the_results": {"notes": ["Through its 4 C, Hf1 shares edges with 3 Hf and 2 Nb, and corners with 6 Hf (Hf–C–Hf 91 to 177°) and 4 Nb. Through its 4 C, Hf2 shares edges with 3 Hf and 1 Nb, and corners with 6 Hf (Hf–C–Hf 91 to 177°) and 6 Nb. Through its 4 C, Nb shares edges with 3 Hf and 2 Nb, and corners with 10 Hf.", "No lower state came from starting with parallel or opposed spins."]}, "run_times": {"relaxation_and_ground_state": ["The learned potential PET-MAD, first guess at the structure, which DFT may not use (10 atoms): 13 s on 4 vCPUs (Intel Xeon).", "r²SCAN single point, 12 runs: from 11 s (10 atoms, 4×4×4 k-mesh, spin-polarised) to 85 s (20 atoms, 144 k-points, spin-polarised, light settings) on 4 vCPUs, summing to 8.2 min.", "r²SCAN relaxation (10 atoms, 288 k-points, 5 steps): 61 s on 4 vCPUs (Intel Xeon Platinum 8259CL).", "r²SCAN single point with band energies (10 atoms, 288 k-points, bands at 452 k-points): 52 s on 4 vCPUs (Intel Xeon 6975P-C).", "r²SCAN single point with density of states (10 atoms, 135 k-points, 1,080-point k-mesh for the density of states): 29 s on 4 vCPUs (Intel Xeon Platinum 8488C).", "r²SCAN+SOC single point with density of states (10 atoms, 135 k-points, 1,080-point k-mesh for the density of states): 28 s on 16 vCPUs (AMD EPYC).", "Together these used 51 vCPU-minutes."]}}